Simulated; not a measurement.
{"formula": "SnS", "space_group": "Cmc2_1", "property": "electronic permittivity and Born charges", "method": {"name": "HSE06 perturbation theory, with the ions held, on the structure from r²SCAN+rVV10", "program": "dft", "known_error": "In our tests of HSE06 on 19 crystals without moments, the electronic permittivity was typically 2% from the measured one, and at worst 35% too low."}, "notes": ["The indices and the reflectance, at normal incidence, hold well below the gap and above the vibrations, and the polarisability is by Clausius and Mossotti's relation. A single permittivity is a mean over directions, and the single index and the reflectance follow from the mean electronic permittivity. The principal indices are listed lowest first, and the birefringence is their spread.", "Tensors have x along a and y in the plane of a and b, and a Born tensor is that of the atom at its site's listed position, with a row for each direction of the field.", "The structure's stability wasn't tested in HSE06.", "The values leave out spin–orbit coupling.", "The remaining notes are on the crystal's structure and ground state.", "A real form can lie above another if it is made at high pressure or temperature. DFT can also misrank two forms, as r²SCAN puts rutile above anatase, and hcp Co above bcc."], "caution": "Some of these results are doubtful; see the notes after them.", "structure": {"cell": {"a": 3.977, "b": 11.472, "c": 4.328}, "sites": [["Sn", "4a", 0, 0.1212, 0], ["S", "4a", 0, 0.3451, 0.103]], "relaxed_in": "r²SCAN+rVV10", "starting_structure": "a calculated one from the Alexandria database"}, "values": {"electronic_permittivity": 11.5, "refractive_index": 3.39, "principal_refractive_indices": [3.334, 3.34, 3.483], "birefringence": 0.148, "reflectance_below_the_gap": 0.296, "electronic_polarisability_Å3_per_formula_unit": 9.16, "electronic_permittivity_tensor": [[11.2, 0, 0], [0, 11.1, 0], [0, 0, 12.1]], "born_charges_e": [{"site": "Sn", "mean": 3.51, "tensor": [[3.75, 0, 0], [0, 3.32, 0.03], [0, 0.87, 3.45]]}, {"site": "S", "mean": -3.51, "tensor": [[-3.75, 0, 0], [0, -3.32, -0.81], [0, -0.99, -3.45]]}]}, "measured": ["Measured on SnS (Pnma): electronic permittivity 19 (single crystal, along b, 300 K, oscillator fit to polarised far-infrared reflectivity).", "Measured on SnS (Pnma): electronic permittivity 14 (single crystal, along c, 300 K, oscillator fit to polarised far-infrared reflectivity).", "Measured on SnS (orthorhombic): refractive index 3.6 (single crystal, infrared, extrapolated to zero wavelength, excluding lattice and free-carrier parts, infrared reflection)."], "ground_state": {"method": "r²SCAN+rVV10", "program": "dft", "energy_above_hull_meV_per_atom": 7, "magnetic_order": "none"}, "notes_on_the_results": {"notes": ["Those differ slightly, which adds to the error of any difference between the runs, and can by itself fail a check.", "The field's first k-mesh was too coarse, so HSE06's response is from a finer one.", "Light that passes straight through the layers has indices of 3.340 and 3.483, which differ by 0.143.", "Where the gap without exact exchange is narrow or closed, as it is here, HSE06's electronic permittivity can be far off.", "The remaining notes are on the crystal's structure and ground state.", "The crystal lies 7 meV per atom above another structure of this formula, a measured one (COD 8104281) in space group Pnma.", "At its size, the gap in r²SCAN+rVV10 is typically 20 to 40% too narrow, by our tests, and can be under half the real one."]}, "run_times": {"this_property": ["HSE06 single point (4 atoms, 72 k-points): 16 s on 16 vCPUs (Intel Xeon).", "HSE06 DFPT permittivity and Born charges with their ground state (4 atoms, 72 k-points): 5.5 min on 16 vCPUs (Intel Xeon).", "r²SCAN DFPT permittivity and Born charges with their ground state (4 atoms, 72 k-points): 81 s on 4 vCPUs (Intel Xeon).", "r²SCAN DFPT permittivity and Born charges with their ground state (4 atoms, 216 k-points, 675-point k-mesh for the density and further k-points of its own for the field's response): 37 s on 4 vCPUs (AMD EPYC).", "HSE06 DFPT permittivity and Born charges with their ground state (4 atoms, 324 k-points, further k-points of its own for the field's response): 40 s on 32 vCPUs (AMD EPYC).", "Together these used 2.0 vCPU-hours."]}}